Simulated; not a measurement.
{"formula": "Ba3Sr3As4P2", "space_group": "P-62m", "property": "dielectric response", "method": {"name": "r²SCAN perturbation theory for the field, and r²SCAN+rVV10 finite displacements for the vibrations, at 0 K", "program": "dft", "known_error": "In our tests against measurements, in r²SCAN, electronic permittivities of main-group and closed-shell compounds were typically 4% too high (65 crystals), and static ones under 20 were 4% off (85, mostly measured at room temperature)."}, "notes": ["In our tests on crystals that have gaps under 1.5 eV and no Pb or Bi, the electronic permittivity was up to 40% off.", "The indices and the reflectance, at normal incidence, hold well below the gap and above the vibrations, and the polarisability is by Clausius and Mossotti's relation. A single permittivity is a mean over directions, and the single index and the reflectance follow from the mean electronic permittivity. The principal indices are listed lowest first, and the birefringence is their spread.", "Tensors have x along a and y in the plane of a and b, and a Born tensor is that of the atom at its site's listed position, with a row for each direction of the field.", "The listed frequencies are harmonic, at Γ and transverse, with each degenerate set given once. Stability away from Γ wasn't calculated.", "The static permittivity is for a cell that keeps its shape, so it leaves out any part from a piezoelectric strain."], "caution": "Some of these results are doubtful; see the notes after them.", "values": {"static_permittivity": 12.1, "electronic_permittivity": 7.12, "ionic_permittivity": 5.0, "refractive_index": 2.67, "principal_refractive_indices": [2.495, 2.495, 2.985], "birefringence": 0.49, "reflectance_below_the_gap": 0.207, "electronic_polarisability_Å3_per_formula_unit": 62.1, "static_permittivity_tensor": [[10.1, 0, 0], [0, 10.1, 0], [0, 0, 16.2]], "electronic_permittivity_tensor": [[6.23, 0, 0], [0, 6.23, 0], [0, 0, 8.91]], "born_charges_e": [{"site": "Ba", "mean": 2.34, "tensor": [[2.15, 0, 0], [0, 2.2, 0], [0, 0, 2.66]]}, {"site": "Sr", "mean": 2.07, "tensor": [[2.1, 0, 0], [0, 2.09, 0], [0, 0, 2.0]]}, {"site": "As", "mean": -2.19, "tensor": [[-2.11, -0.02, 0], [0.02, -2.11, 0], [0, 0, -2.35]]}, {"site": "P", "mean": -2.22, "tensor": [[-2.18, 0, 0], [0, -2.18, 0], [0, 0, -2.31]]}], "infrared_active_frequencies_cm-1": [90, 97, 106, 107, 128, 141, 143, 151, 199], "permittivity_that_each_adds": [0.02, 0.01, 0.93, 0.16, 0.42, 0.64, 1.08, 0.93, 0.8], "other_optical_frequencies_cm-1": [77, 88, 88, 92, 94, 107, 120, 133, 136, 186, 239, 241, 362], "highest_polar_longitudinal_frequency_cm-1": 224}, "structure": {"cell": {"a": 8.37, "c": 6.387}, "sites": [["Ba", "3f", 0.3568, 0, 0], ["Sr", "3g", 0.6979, 0, 0.5], ["As", "4h", "1/3", "2/3", 0.3048], ["P", "2e", 0, 0, 0.1809]], "relaxed_in": "r²SCAN+rVV10", "starting_structure": "a calculated one from the Open Quantum Materials Database"}, "ground_state": {"method": "r²SCAN+rVV10", "program": "dft", "energy_above_hull_meV_per_atom": 19, "magnetic_order": "none"}, "notes_on_the_results": {"notes": ["The least direct gap is only 0.90 eV in r²SCAN+rVV10, whose gaps are usually too narrow, so the electronic permittivity and the figures that grow with it may be too large. In our tests r²SCAN's ε∞ was 7% above measurement in GaAs, but 29% in Cu₂O, whose band edge has d states.", "Of the 5.00 that the ions add to the mean permittivity, 1.08 comes from the vibration at 143 cm⁻¹ (kinetic energy 65% P and 34% Sr), 0.93 from that at 106 cm⁻¹ (68% As, 12% Sr and 11% P) and 0.93 from that at 151 cm⁻¹ (50% As and 49% Sr). The polar vibrations' mean frequency, weighted by what each adds and taken over inverse squares, is 136 cm⁻¹.", "The lowest optical vibration's kinetic energy is 69% Ba and 24% As, and the highest one's 100% P.", "The remaining notes are on the crystal's structure and ground state.", "At its size, the gap in r²SCAN+rVV10 is typically 20 to 40% too narrow, by our tests, and can be under half the real one."]}, "run_times": {"this_property": ["r²SCAN+rVV10 finite-difference Γ-point phonons with their ground state (12 atoms, 80 k-points): 61 s on 16 vCPUs (AMD EPYC).", "r²SCAN DFPT permittivity and Born charges with their ground state (12 atoms, 80 k-points, 252-point k-mesh for the density and further k-points of its own for the field's response): 62 s on 16 vCPUs (AMD EPYC).", "Together these used 33 vCPU-minutes."]}}